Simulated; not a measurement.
{"material": "I4/mmm TaNi₂(001) on Pm-3n Mo₃Ge(100)", "family": "joints between two conductors", "design": {"substrate": "Mo3Ge", "film": "TaNi2", "fit": 1}, "method": "One abrupt interface between two stoichiometric slabs in vacuum, at 0 K, with the film strained to the substrate. Indices are on the axes of each space group's standard setting. Each crystal was relaxed beforehand in r²SCAN+rVV10 in VASP. The learned potential PET-MAD ranked its faces and endings, and with D3 chose the arrangement, and but for magnetic metals and some other magnets set the film's thinning and inner displacements and each slab's far face, which DFT holds as they are. r²SCAN+rVV10 in our DFT code (PAW, 480 eV, dipole correction) relaxed up to 6 Å on each side of the interface, and the same atoms of each slab alone, for up to three pairs of endings. The values are those of the pair with the highest work of separation less the cost of its two cuts, which is the potential's less what the bare slabs gain in DFT.", "check_against_measurements": {"summary": "The works were compared with published values for 30 pairs. The 6 pairs of solid elements, whose values rest on estimated surface energies, were 0.27 J/m² off (root mean square), but the 24 of a metal on a carbide, nitride or boride, mostly measured as liquid drops and then raised by 28% (the median by which the solid metals' calculated surface energies exceed their liquids' measured surface tensions), were 1.3 J/m² too high on average, and their differences hardly beat predicting none (1.15 against 1.26 J/m²). The work functions of 41 faces, nearly all of elements, were 0.31 eV off, and 0.11 eV too low on average. Works between other compounds, and the distance, are unchecked. About a fifth of the library was added after this comparison: most of its magnets, ordered alloys and semimetals, every crystal of over 24 atoms, and those with Pr, Nd or a noble gas.", "properties": {"work of separation": {"bar": "missed, with an error in a change of 1.18 J/m², against a bar of 0.45 and 1.44 for predicting no change", "least_change_taken_as_resolved": "1.45 J/m²"}, "contact potential": {"bar": "missed, with an error in a change of 0.41 eV, against a bar of 0.30 and 0.82 for predicting no change", "least_change_taken_as_resolved": "0.45 eV"}}}, "warnings": ["Nothing tests how far the two crystals would react in time, or whether this interface could be grown. Other faces, endings or oxygen contents can give very different values."], "caution": "Some of these results are doubtful; see the notes after them.", "substrate": {"formula": "Mo3Ge", "space_group": "Pm-3n", "lattice_lengths_A": [4.932, 4.932, 4.932], "face": "(100)", "cells_in_the_ending": 1, "outer_planes_before_relaxing": "Mo, Mo₂Ge at 1.2 Å, Mo at 2.5 Å", "on_the_relaxed_bare_face": "each element's outermost atom lies at a depth of 0.0 Å for Mo and 0.9 Å for Ge", "bare_work_function_eV": 3.97}, "film": {"formula": "TaNi2", "space_group": "I4/mmm", "lattice_lengths_A": [3.135, 3.135, 7.807], "face": "(001)", "cells_in_the_ending": 1, "outer_planes_before_relaxing": "Ni, Ta at 1.3 Å, Ni at 2.6 Å", "on_the_relaxed_bare_face": "each element's outermost atom lies at a depth of 0.0 Å for Ni and 1.2 Å for Ta", "note": "The lattice lengths are the unstrained crystal's, and the bare levels the strained film's.", "bare_work_function_eV": 5.24}, "fit": "5 cells of TaNi₂(001) on 2 of Mo₃Ge(100), with [120] along [011], in 48.6 Å² and 85 atoms; the film is strained by −0.5% and −0.5% in the plane and +0.5% along its normal", "values": {"work_of_separation_J_per_m2": 4.69, "shortest_distance_across_A": 2.24, "contact_potential_eV": 1.27}, "standard_errors": {}, "definitions": {"work_of_separation_J_per_m2": "The energy to part the interface into two relaxed slabs, with the film still strained.", "shortest_distance_across_A": "The shortest distance between an atom of the substrate and one of the film.", "contact_potential_eV": "The film's work function less the substrate's, on the bare faces that join."}, "search": ["the learned potential PET-MAD, with D3's dispersion, relaxed 32 placings of 2 pairs of endings, and has a work of separation of 4.88 J/m² for this one", "Mo₃Ge ends, before relaxing and in one cell of its face, in Mo, Mo₂Ge at 1.2 Å, Mo at 2.5 Å", "TaNi₂ ends, before relaxing and in one cell of its face, in Ni, Ta at 1.3 Å, Ni at 2.6 Å"], "other_endings": ["in the same DFT with Mo₃Ge ending in Mo₂Ge, Mo at 1.2 Å, Mo₂Ge at 2.5 Å, which ranks 0.53 J/m² behind: contact potential +0.57 eV and work of separation 4.17 J/m², with a bare work function of 4.66 eV for Mo₃Ge and Ni–Ge nearest across (its joined cell's furthest atom, of Ni, moved 0.55 Å)"], "bonding": "shortest distance across 2.24 Å (Ni–Ge, the film's atom first); contacts within 1.17 times their covalent radii and 0.7 Å of both atoms' shortest: Ni–Ge 8.2 per nm² at 2.24–2.56 Å, Ni–Mo 39.1 per nm² at 2.45–3.02 Å, Ta–Mo 10.3 per nm² at 2.64–3.25 Å", "structure": {"cell_A": [[4.932, 4.932, 0.0], [-4.932, 4.932, 0.0], [0.0, 0.0, 35.84]], "symbols": "Mo Mo Ge Mo Mo Mo Ge Mo Mo Mo Ge Mo Mo Mo Ge Mo Mo Mo Ge Mo Mo Mo Ge Mo Mo Mo Ge Mo Mo Mo Ge Mo Mo Mo Ge Mo Mo Mo Ge Mo Ni Ta Ni Ni Ta Ni Ni Ta Ni Ni Ta Ni Ni Ta Ni Ni Ta Ni Ni Ta Ni Ni Ta Ni Ni Ta Ni Ni Ta Ni Ni Ta Ni Ni Ta Ni Ni Ta Ni Ni Ta Ni Ni Ta Ni", "substrate_atoms": 40, "positions_from_the_learned_potential_A": [[-3.69, 4.93, 6.87], [-1.24, 4.93, 6.86], [2.47, 2.47, 6.65], [0.0, 2.47, 7.66], [-2.46, 6.17, 9.08], [2.47, 3.7, 9.08], [-4.93, 4.93, 9.14], [-0.0, 2.47, 10.21], [-3.7, 4.93, 11.5], [-1.23, 4.93, 11.5], [2.47, 2.47, 11.5], [0.0, 2.46, 12.74], [-2.46, 6.15, 13.91], [2.48, 3.71, 13.91], [-4.91, 4.94, 13.96], [-0.02, 2.46, 15.23], [-3.71, 4.91, 16.47], [-1.19, 4.86, 16.37], [-2.46, 7.33, 16.22], [0.1, 2.42, 17.83], [1.24, 4.93, 6.87], [3.69, 4.93, 6.86], [-2.47, 2.47, 6.65], [0.0, 7.4, 7.66], [2.47, 6.17, 9.08], [-2.47, 3.7, 9.08], [0.0, 4.93, 9.14], [-0.0, 7.4, 10.21], [1.23, 4.93, 11.5], [3.7, 4.93, 11.5], [-2.47, 2.47, 11.5], [0.0, 7.4, 12.7], [2.46, 6.17, 13.94], [-2.47, 3.69, 13.96], [-0.0, 4.92, 13.92], [0.03, 7.4, 15.18], [1.2, 4.98, 16.3], [3.72, 4.96, 16.35], [-2.42, 2.46, 16.53], [0.02, 7.43, 17.63], [-1.27, 6.77, 29.19], [2.67, 3.81, 27.95], [-1.27, 6.78, 26.59], [2.68, 3.82, 25.32], [-1.27, 6.77, 24.01], [-0.27, 4.8, 22.76], [-1.19, 6.52, 21.29], [2.72, 3.69, 20.28], [-2.09, 6.26, 18.3], [1.69, 5.78, 29.19], [0.7, 7.76, 27.95], [1.69, 5.79, 26.59], [0.7, 7.76, 25.32], [1.69, 5.79, 24.01], [2.69, 3.75, 22.76], [1.61, 5.67, 21.33], [0.7, 7.72, 20.16], [2.1, 6.04, 18.57], [-2.26, 3.81, 29.19], [-3.24, 5.78, 27.95], [-2.25, 3.82, 26.59], [-3.24, 5.79, 25.32], [-2.25, 3.82, 24.01], [-1.33, 1.86, 22.71], [-2.12, 3.96, 21.3], [-3.37, 5.76, 20.14], [-2.42, 3.75, 18.6], [0.7, 2.83, 29.19], [-0.29, 4.8, 27.95], [0.7, 2.83, 26.59], [-0.28, 4.8, 25.32], [0.71, 2.83, 24.01], [-3.26, 5.86, 22.7], [0.62, 2.99, 21.38], [-0.12, 4.8, 19.39], [2.35, 3.7, 18.06], [4.65, 4.8, 29.19], [-1.27, 1.84, 27.95], [4.65, 4.8, 26.59], [-1.27, 1.84, 25.32], [4.65, 4.8, 24.01], [0.76, 7.77, 22.68], [4.61, 4.81, 21.46], [-1.24, 1.93, 20.18], [4.54, 4.82, 18.84]], "relaxed_positions_A": [[-3.69, 4.93, 6.87], [-1.24, 4.93, 6.86], [2.47, 2.47, 6.65], [0.0, 2.47, 7.66], [-2.46, 6.17, 9.08], [2.47, 3.7, 9.08], [-4.93, 4.93, 9.14], [-0.0, 2.47, 10.21], [-3.7, 4.93, 11.5], [-1.23, 4.93, 11.5], [2.47, 2.47, 11.5], [-0.01, 2.46, 12.75], [-2.46, 6.18, 13.92], [2.47, 3.69, 13.92], [-4.91, 4.94, 13.96], [-0.02, 2.47, 15.25], [-3.74, 4.92, 16.49], [-1.19, 4.88, 16.38], [-2.46, 7.32, 16.22], [0.08, 2.45, 17.89], [1.24, 4.93, 6.87], [3.69, 4.93, 6.86], [-2.47, 2.47, 6.65], [0.0, 7.4, 7.66], [2.47, 6.17, 9.08], [-2.47, 3.7, 9.08], [0.0, 4.93, 9.14], [-0.0, 7.4, 10.21], [1.23, 4.93, 11.5], [3.7, 4.93, 11.5], [-2.47, 2.47, 11.5], [0.01, 7.41, 12.71], [2.47, 6.2, 13.96], [-2.47, 3.68, 13.99], [-0.0, 4.93, 13.92], [0.03, 7.41, 15.2], [1.17, 5.0, 16.32], [3.72, 4.96, 16.35], [-2.43, 2.45, 16.54], [-0.0, 7.43, 17.66], [-1.25, 6.74, 29.21], [2.7, 3.78, 27.98], [-1.24, 6.75, 26.62], [2.7, 3.79, 25.35], [-1.24, 6.75, 24.04], [-0.24, 4.77, 22.75], [-1.2, 6.53, 21.34], [2.74, 3.68, 20.27], [-2.1, 6.26, 18.33], [1.71, 5.76, 29.21], [0.73, 7.73, 27.98], [1.72, 5.76, 26.62], [0.73, 7.73, 25.35], [1.72, 5.76, 24.04], [2.72, 3.73, 22.76], [1.7, 5.65, 21.35], [0.71, 7.66, 20.19], [2.04, 6.0, 18.64], [-2.23, 3.78, 29.21], [-3.22, 5.76, 27.98], [-2.23, 3.79, 26.62], [-3.22, 5.76, 25.35], [-2.23, 3.79, 24.04], [-1.28, 1.83, 22.72], [-2.13, 3.93, 21.32], [-3.35, 5.74, 20.18], [-2.48, 3.77, 18.6], [0.73, 2.8, 29.21], [-0.26, 4.77, 27.98], [0.73, 2.8, 26.62], [-0.26, 4.78, 25.35], [0.73, 2.8, 24.04], [-3.24, 5.8, 22.72], [0.67, 2.92, 21.4], [-0.13, 4.75, 19.45], [2.32, 3.69, 18.05], [4.67, 4.77, 29.21], [-1.25, 1.81, 27.98], [4.68, 4.78, 26.62], [-1.24, 1.82, 25.35], [4.68, 4.77, 24.04], [0.76, 7.74, 22.71], [4.61, 4.78, 21.47], [-1.21, 1.92, 20.17], [4.61, 4.81, 18.86]], "largest_force_eV_per_A": 0.057}, "notes_on_the_results": {"warnings": ["The joined cell has rearranged, moving an atom of Ni in TaNi₂ by 2.0 Å, and another search could end elsewhere."]}, "run_times": ["structure search with the learned potential PET-MAD and D3 (85 atoms): 139 s on 16 vCPUs (Intel Xeon).", "r²SCAN+rVV10 relaxation of a slab in our DFT code, 5 runs (40 to 85 atoms): 32 to 207 s each on 16 vCPUs (AMD EPYC, Intel Xeon).", "r²SCAN+rVV10 single point of a slab in our DFT code, 5 runs (40 to 85 atoms): 45 to 504 s each on 16 vCPUs (AMD EPYC, Intel Xeon)."]}